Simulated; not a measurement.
{"formula": "SrCaYRuO6", "space_group": "Pc", "property": "electric field gradients and quadrupole couplings", "method": {"name": "r²SCAN", "program": "dft", "known_error": "In our tests on 74 crystals, none a known magnet or with a U, 83 quadrupole couplings lay typically 10% from the measured ones, but small ones can be far off, and in four salts with nearly degenerate d orbitals Fe's Mössbauer splittings were mostly 1.6 to 3 times too large."}, "notes": ["The gradients are for atoms at rest. Vzz is the tensor's principal value of largest size. A coupling is the size of eQVzz/h, for the isotope's tabulated quadrupole moment Q (Stone, IAEA, INDC(NDS)-0833, 2021). A site's number counts its element's sites in the structure's order.", "The gradients are those of the magnetic state, whose order, uneven filling of the orbitals or slight distortion can give a site a gradient or an asymmetry that the structure's symmetry forbids. Where it makes a site's atoms differ, the largest is given. An NQR line leaves out the hyperfine field of that order, which would split it.", "The remaining notes are on the crystal's structure and ground state.", "r²SCAN can choose the wrong magnetic order, or give one to a crystal that really has none."], "caution": "Some of these results are doubtful; see the notes after them.", "values": {"sites": {"Sr": {"Vzz_1e21_V_per_m2": -4.9, "asymmetry": 0.22, "isotope": "87Sr", "quadrupole_coupling_size_MHz": 36.1, "highest_NQR_line_MHz": 6.0}, "Ca": {"Vzz_1e21_V_per_m2": -2.17, "asymmetry": 0.39, "isotope": "43Ca", "quadrupole_coupling_size_MHz": 2.14, "highest_NQR_line_MHz": 0.451}, "Y": {"Vzz_1e21_V_per_m2": 1.71, "asymmetry": 0.46}, "Ru": {"Vzz_1e21_V_per_m2": -0.82, "asymmetry": 0.95, "isotope": "101Ru", "quadrupole_coupling_size_MHz": 9.1, "highest_NQR_line_MHz": 2.43}, "O1": {"Vzz_1e21_V_per_m2": 5.63, "asymmetry": 0.36, "Vzz_axis": "towards a neighbouring Ru", "isotope": "17O", "quadrupole_coupling_size_MHz": 3.48, "highest_NQR_line_MHz": 1.02}, "O2": {"Vzz_1e21_V_per_m2": 5.84, "asymmetry": 0.39, "Vzz_axis": "towards a neighbouring Ru", "isotope": "17O", "quadrupole_coupling_size_MHz": 3.61, "highest_NQR_line_MHz": 1.05}, "O3": {"Vzz_1e21_V_per_m2": 5.99, "asymmetry": 0.37, "Vzz_axis": "towards a neighbouring Ru", "isotope": "17O", "quadrupole_coupling_size_MHz": 3.71, "highest_NQR_line_MHz": 1.08}, "O4": {"Vzz_1e21_V_per_m2": 5.58, "asymmetry": 0.4, "Vzz_axis": "towards a neighbouring Ru", "isotope": "17O", "quadrupole_coupling_size_MHz": 3.46, "highest_NQR_line_MHz": 1.01}, "O5": {"Vzz_1e21_V_per_m2": 6.23, "asymmetry": 0.16, "Vzz_axis": "towards a neighbouring Ru", "isotope": "17O", "quadrupole_coupling_size_MHz": 3.85, "highest_NQR_line_MHz": 1.15}, "O6": {"Vzz_1e21_V_per_m2": 5.88, "asymmetry": 0.13, "Vzz_axis": "towards a neighbouring Ru", "isotope": "17O", "quadrupole_coupling_size_MHz": 3.64, "highest_NQR_line_MHz": 1.09}}}, "structure": {"cell": {"a": 5.656, "b": 5.798, "c": 9.804, "beta": 124.66}, "sites": [["Sr", "2a", 0, 0.21, 0], ["Ca", "2a", 0.4732, 0.3051, 0.5002], ["Y", "2a", 0.7402, 0.2457, 0.2508], ["Ru", "2a", 0.2392, 0.251, 0.7491], ["O", "2a", 0.014, 0.4519, 0.7938], ["O", "2a", 0.1139, 0.031, 0.3035], ["O", "2a", 0.3864, 0.4794, 0.1994], ["O", "2a", 0.4707, 0.0652, 0.6989], ["O", "2a", 0.5531, 0.2866, 0.9822], ["O", "2a", 0.9033, 0.2246, 0.5179]], "relaxed_in": "r²SCAN", "starting_structure": "a calculated one from the Materials Project"}, "ground_state": {"method": "r²SCAN", "program": "dft", "energy_above_hull_meV_per_atom": 17, "magnetic_order": "antiferromagnetic"}, "notes_on_the_results": {"notes": ["By Löwdin's projections, O3's p orbital along the axis of Vzz holds 1.55 electrons, and the two across it 1.71 each on average; O5's p orbital along the axis of Vzz holds 1.55 electrons, and the two across it 1.71 each on average; O6's p orbital along the axis of Vzz holds 1.56 electrons, and the two across it 1.71 each on average. These counts move charge from anions to cations, so they compare only between sites with like neighbours, and to about 0.03 electron. In our tests an imbalance of under 0.2 electron followed the gradient poorly.", "Where the asymmetry is near 1, Vzz's sign and axis say little.", "The remaining notes are on the crystal's structure and ground state.", "In rougher runs, whose k-points may differ, another magnetic order has nearly the lowest one's energy, and a gap in r²SCAN that is about 0.3 eV narrower.", "Without a U, the gap in r²SCAN of a compound with moments on an open d shell can be several times too narrow.", "The ground state leaves out spin–orbit coupling, which is strong on Ru, and can change or remove the moments, and with them the order and any gap."]}, "run_times": {"this_property": ["r²SCAN single point with electric field gradients (40 atoms, 75 k-points, spin-polarised): 59 s on 16 vCPUs (AMD EPYC).", "r²SCAN single point (40 atoms, 75 k-points, spin-polarised): 57 s on 16 vCPUs (AMD EPYC).", "Together these used 31 vCPU-minutes."]}}